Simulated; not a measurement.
{"formula": "CuSCN", "space_group": "R3m", "property": "point defect", "of": {"defect": "Si on N's site"}, "method": {"name": "r²SCAN supercell at one k-point, searched from several starting structures in PBEsol, corrected for its size, and set against HSE06's band edges", "program": "VASP 6.6.1, with our DFT code for the band edges and the permittivity, and pydefect 0.10.1 for the correction", "known_error": "Twenty-four acceptors' levels were 0.26 eV from measured ones on average, and mostly too deep; formation energies were 0.5 eV off for Schottky and Frenkel pairs, nearly all in halides, and a like calculation of neutral oxygen vacancies was 0.8 eV off."}, "notes": ["Charges from +3 to −1 were calculated, in a supercell of 48 atoms whose images lie 9.6 Å apart. There, at one mean-value k-point, away from Γ, VASP relaxed 19 defect structures with PBEsol, and then, with r²SCAN, the best at each charge that the defect held. A relaxation stops, often at its first step in the second functional, once it is predicted to gain under 4 meV more in the first or 8 meV in the second, and that gain is counted. One that runs out of steps may have up to 50 meV left. The size correction (after Kumagai and Oba) uses a static permittivity of 4.8 to 6.4 by axis.", "The remaining notes are on the crystal's structure and ground state.", "r²SCAN puts Cu's and Ag's filled d levels too high, so such a compound's gap is typically 0.6 to 1.1 eV too narrow, and can close."], "caution": "Some of these results are doubtful; see the notes after them.", "values": {"host_band_gap_eV": 3.42, "stable_charges": [1, 0, -1], "transition_levels": [{"charges": "+1/0", "above_valence_band_eV": 0.5, "below_conduction_band_eV": 2.92}, {"charges": "0/-1", "above_valence_band_eV": 1.41, "below_conduction_band_eV": 2.01}], "formation_energy_with_fermi_level_at_valence_band_top_eV": {"+2": 5.86, "+1": 5.62, "0": 6.12, "-1": 7.53}, "formation_energy_with_fermi_level_in_mid_gap_eV": 5.82, "growth_for_these_energies": {"chemical_potentials_from_elements_at_0_K_eV": {"Si": -2.99, "N": 0.0}, "in_equilibrium_with": ["the phases into which the crystal would decompose, in its place", "solid Si₃N₄ from the Materials Project"]}, "unpaired_electrons": {"+1": 0, "0": 1, "-1": 0}, "capture_of_a_carrier": {"charge_before": 0, "captures": "electron", "zero_phonon_line_eV": 2.01, "relaxation_energy_eV": 0.41, "mean_phonon_energy_meV": 70, "huang_rhys_factor": 5.8, "classical_barrier_to_nonradiative_capture_eV": 1.58, "emission_peak_if_radiative_eV": 1.6, "emission_width_at_300_K_eV": 0.43}}, "structure": {"cell": {"a": 3.788, "c": 16.377}, "sites": [["Cu", "3a", 0, 0, 0], ["C", "3a", 0, 0, 0.1862], ["N", "3a", 0, 0, 0.115], ["S", "3a", 0, 0, 0.2876]], "relaxed_in": "r²SCAN", "starting_structure": "a calculated one from the Materials Project"}, "ground_state": {"method": "r²SCAN", "program": "our DFT code", "energy_above_hull_meV_per_atom": 286, "magnetic_order": "none"}, "notes_on_the_results": {"notes": ["Aligned by the mean electrostatic potential, HSE06's valence-band top lies 0.64 eV below r²SCAN's, and its conduction-band bottom 0.37 eV above r²SCAN's, whose gap is 2.41 eV with the supercell's settings. Unless it is said below, a deep level stays put while those edges move, so its depth changes by that edge's shift.", "At a charge of −1, it has 1 C at 1.71 Å, 1 N at 1.83 Å and 1 Cu at 2.23 Å, where N had 1 C at 1.16 Å and 1 Cu at 1.88 Å, and lies 1.4 Å off the site, and one C atom has moved 1.1 Å away from the defect's site. At a charge of 0, with one unpaired electron and 49% of the atoms' spin on one C, it has 1 C at 1.72 Å, 1 N at 1.84 Å and 1 Cu at 2.23 Å, where N had 1 C at 1.16 Å and 1 Cu at 1.88 Å, and lies 1.3 Å off the site, and one C atom has moved 1.1 Å away from the defect's site. At a charge of +1, it has 1 C at 1.73 Å, 1 N at 1.90 Å and 1 Cu at 2.21 Å, where N had 1 C at 1.16 Å and 1 Cu at 1.88 Å, and lies 1.2 Å off the site, and one C atom has moved 1.0 Å away from the defect's site.", "By these energies the crystal can't form from N₂ at 1000 K and 1 bar (−1.03 eV for N), so, of the growths that its competing phases allow, the one that needs the least of that gas is taken, whether or not it is the best. These energies put the crystal 282 meV per atom above its competing phases of other formulas, so it is taken as level with them, which narrows the chemical potentials' range or fixes them.", "At a charge of 0 the defect can capture an electron from the conduction-band bottom, which frees 2.01 eV. The atoms then move, by 2.4 amu^½ Å in mass-weighted distance, and give 0.41 eV to phonons, so the emission peaks at 1.60 eV. Of that relaxation, 0.08 eV is the correction for the cell's size, mostly for the ions' polarisation beyond it. The motion and its forces are only those within the cell. By the forces that set off that motion, the phonons' mean energy is 70 meV, and so the Huang–Rhys factor is 5.8. That makes the band 0.40 eV wide at half its height in the cold, and 0.43 eV at 300 K. The two states' parabolas cross 1.6 eV up, which is the classical barrier to capture without light. Any error in HSE06's gap passes into these energies. Stiff modes rule the phonons' mean energy, so the Huang–Rhys factor is a lower bound. The electron is taken from its band's edge, though by this method it first traps itself in this crystal, by 0.71 eV, which would lower the zero-phonon line by as much. In our tests in GaN, this method's emission peaks were 0.15 to 0.9 eV too low.", "These further numbers aren't settled. At a charge of 0 the search for a trapped hole found one that is bound by 1.25 eV, but only 22% of it lies on its leading atom. The distortion that traps the hole costs 0.38 eV, so that its light would peak at 1.79 eV.", "With the Fermi level at the valence-band top, the formation energy is 8.21 eV at a charge of +3. By these runs that charge is never stable, and in a larger cell the defect may not keep it.", "No growth is in equilibrium with so unstable a crystal. Its own atoms' chemical potentials are on average 0.28 eV higher than those that are used, and one element's may be many times that, which would shift the formation energies, but not the levels. The supercell's shape and volume were held, and the strain around this Si reaches its images, so the formation energies may be too high or too low.", "At a charge of +2, where it isn't stable, the last carriers may be the band's own, which only so small a cell holds near the defect. The level (+1/0) lies inside r²SCAN's own valence band, and would leave the gap if it moved with that edge to HSE06's. Only the nearest neighbours are listed, so longer bonds may be left out. HSE06 often makes so wide a gap too narrow, by a few tenths of an eV or, in the widest, by over 2 eV, so levels may lie further from one edge or both than is given, and one just inside the true gap may be missed. The edges' error also passes into the formation energies of charged states, and of those with a shallow or localised carrier."]}, "run_times": {"this_property": ["Our DFT code, r²SCAN single point (4 atoms, 196 k-points): 5 s on 4 vCPUs (Intel Xeon Platinum 8259CL).", "Our DFT code, HSE06 single point with band energies (4 atoms, 196 k-points, bands at 1 k-point): 9 s on 16 vCPUs (AMD EPYC).", "Our DFT code, r²SCAN single point with band energies (4 atoms, 320 k-points, bands at 4 k-points): 3 s on 4 vCPUs (Intel Xeon 6975P-C).", "Our DFT code, r²SCAN DFPT Γ-point phonons, permittivity and Born charges with their ground state (4 atoms, 196 k-points, further k-points of its own for the field's response): 38 s on 4 vCPUs (Intel Xeon Platinum 8259CL).", "pydefect, finite-size charge corrections, 25 runs: 2 to 4 s each on 4 vCPUs, summing to 61 s.", "Its runs, timed or not, include those on the perfect crystal, and any on an element, but not those behind its hull of competing phases."]}}